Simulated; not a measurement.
{"formula": "Cs3Rb4NaCl8", "space_group": "R-3m", "property": "electric field gradients and quadrupole couplings", "method": {"name": "r²SCAN+rVV10", "program": "dft", "known_error": "In our tests on 74 crystals, 83 quadrupole couplings of various elements lay typically 10% from the measured ones, and within 25% four times in five, though small ones can be far off."}, "notes": ["The gradients are for atoms at rest. Vzz is the tensor's principal value of largest size. A coupling is the size of eQVzz/h, for the isotope's tabulated quadrupole moment Q (Stone, IAEA, INDC(NDS)-0833, 2021). A site's number counts its element's sites in the structure's order.", "The remaining notes are on the crystal's structure and ground state.", "The gap of a halide in r²SCAN+rVV10 is typically 25 to 35% too narrow, by our tests."], "values": {"sites": {"Cs": {"Vzz_1e21_V_per_m2": 4.18, "asymmetry": 0.64, "isotope": "133Cs", "quadrupole_coupling_size_MHz": 0.347, "highest_NQR_line_MHz": 0.071}, "Rb1": {"Vzz_1e21_V_per_m2": 1.12, "asymmetry": 0.0, "isotope": "87Rb", "quadrupole_coupling_size_MHz": 3.62, "highest_NQR_line_MHz": 1.81}, "Rb2": {"Vzz_1e21_V_per_m2": -2.11, "asymmetry": 0.61, "isotope": "87Rb", "quadrupole_coupling_size_MHz": 6.82, "highest_NQR_line_MHz": 3.62}, "Na": {"Vzz_1e21_V_per_m2": -0.134, "asymmetry": 0.0, "isotope": "23Na", "quadrupole_coupling_size_MHz": 0.336, "highest_NQR_line_MHz": 0.168}, "Cl1": {"Vzz_1e21_V_per_m2": -0.176, "asymmetry": 0.0, "Vzz_axis": "along c", "isotope": "35Cl", "quadrupole_coupling_size_MHz": 0.349, "highest_NQR_line_MHz": 0.174}, "Cl2": {"Vzz_1e21_V_per_m2": 2.72, "asymmetry": 0.06, "Vzz_axis": "along its bonds to Na and Rb", "isotope": "35Cl", "quadrupole_coupling_size_MHz": 5.37, "highest_NQR_line_MHz": 2.69}}}, "structure": {"cell": {"a": 9.356, "c": 22.849}, "sites": [["Cs", "9d", 0.5, 0, 0.5], ["Rb", "3a", 0, 0, 0], ["Rb", "9e", 0.5, 0, 0], ["Na", "3b", 0, 0, 0.5], ["Cl", "6c", 0, 0, 0.2561], ["Cl", "18h", 0.1543, 0.8457, 0.5825]], "relaxed_in": "r²SCAN+rVV10", "starting_structure": "a calculated one from the Alexandria database"}, "ground_state": {"method": "r²SCAN+rVV10", "program": "dft", "energy_above_hull_meV_per_atom": 59, "magnetic_order": "none"}, "notes_on_the_results": {"notes": ["By Löwdin's projections, Cl1's p orbital along the axis of Vzz holds 1.88 electrons, and the two across it 1.88 each on average; Cl2's p orbital along the axis of Vzz holds 1.90 electrons, and the two across it 1.89 each on average. These counts move charge from anions to cations, so they compare only between sites with like neighbours, and to about 0.03 electron. In our tests an imbalance of under 0.2 electron followed the gradient poorly.", "The remaining notes are on the crystal's structure and ground state.", "The crystal's relaxation began in space group C2/m with 16 atoms in the primitive cell, and ended within 0.03 Å of the higher symmetry of space group R-3m."]}, "run_times": {"this_property": ["r²SCAN+rVV10 single point with electric field gradients (16 atoms, 4×4×4 k-mesh): 7 s on 16 vCPUs (AMD EPYC).", "r²SCAN+rVV10 single point (16 atoms, 4×4×4 k-mesh): 10 s on 16 vCPUs (AMD EPYC).", "Together these used 4.5 vCPU-minutes."]}}